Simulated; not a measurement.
{"formula": "MnAu2Zn6", "space_group": "C2/m", "property": "electric field gradients and quadrupole couplings", "method": {"name": "r²SCAN", "program": "dft", "known_error": "These runs use the DFT code's usual PAW data, as the ground state did."}, "notes": ["The gradients are for atoms at rest. Vzz is the tensor's principal value of largest size. A coupling is the size of eQVzz/h, for the isotope's tabulated quadrupole moment Q (Stone, IAEA, INDC(NDS)-0833, 2021). A site's number counts its element's sites in the structure's order.", "Spin–orbit coupling is left out, which can move the gradients at and beside Au. In our tests it moved some heavy elements' by next to nothing, and Bi's in Bi₂Se₃ by over half.", "The gradients are those of the magnetic state, whose order, uneven filling of the orbitals or slight distortion can give a site a gradient or an asymmetry that the structure's symmetry forbids. Where it makes a site's atoms differ, the largest is given. An NQR line leaves out the hyperfine field of that order, which would split it.", "The remaining notes are on the crystal's structure and ground state.", "r²SCAN can give a metal moments that are too large, or that the real one lacks, and can choose the wrong order."], "caution": "Some of these results are doubtful; see the notes after them.", "values": {"sites": {"Mn": {"Vzz_1e21_V_per_m2": 3.43, "asymmetry": 0.05, "isotope": "55Mn", "quadrupole_coupling_size_MHz": 27.4, "highest_NQR_line_MHz": 8.21}, "Au": {"Vzz_1e21_V_per_m2": -7.08, "asymmetry": 0.63, "Vzz_axis": "towards a neighbouring Zn", "isotope": "197Au", "quadrupole_coupling_size_MHz": 93.6, "highest_NQR_line_MHz": 49.9}, "Zn1": {"Vzz_1e21_V_per_m2": 0.5, "asymmetry": 0.61, "isotope": "67Zn", "quadrupole_coupling_size_MHz": 1.47, "highest_NQR_line_MHz": 0.416}, "Zn2": {"Vzz_1e21_V_per_m2": -2.85, "asymmetry": 0.45, "isotope": "67Zn", "quadrupole_coupling_size_MHz": 8.41, "highest_NQR_line_MHz": 2.43}, "Zn3": {"Vzz_1e21_V_per_m2": -1.93, "asymmetry": 0.69, "isotope": "67Zn", "quadrupole_coupling_size_MHz": 5.7, "highest_NQR_line_MHz": 1.59}}}, "structure": {"cell": {"a": 11.748, "b": 3.862, "c": 6.344, "beta": 110.81}, "sites": [["Mn", "2a", 0, 0, 0], ["Au", "4i", 0.4399, 0, 0.6754], ["Zn", "4i", 0.1089, 0, 0.6666], ["Zn", "4i", 0.2248, 0, 0.3338], ["Zn", "4i", 0.3283, 0, 1.0022]], "relaxed_in": "r²SCAN", "starting_structure": "a calculated one from the Alexandria database"}, "ground_state": {"method": "r²SCAN", "program": "dft", "energy_above_hull_meV_per_atom": 52, "magnetic_order": "antiferromagnetic"}, "notes_on_the_results": {"notes": ["By Löwdin's projections in the DFT code, Au's d orbitals hold 9.74 electrons, and dxy + dx²−y² − (dxz + dyz)/2 − dz² is +0.01, with z along the axis of Vzz. These counts move charge from anions to cations, so they compare only between sites with like neighbours, and to about 0.03 electron. A positive imbalance makes Vzz more positive, but uneven p orbitals, which aren't counted, often outweigh it.", "The gradient at Au is less sure than the known error says. Those of linear gold(I) were 11 to 38% too small, and those of square-planar gold(III) up to 1.9 mm/s off, most of all where the measured one is near zero.", "At Mn, Zn1, Zn2 and Zn3, a coarser mesh of k-points may change the gradient by up to a quarter, or by 0.04 × 10²¹ V/m² where it is small."]}, "run_times": {"this_property": ["r²SCAN single point with electric field gradients (18 atoms, 735 k-points, spin-polarised): 4.0 min on 16 vCPUs (Intel Xeon).", "r²SCAN single point with electric field gradients on a coarser k-mesh as a check (18 atoms, 392 k-points, spin-polarised): 57 s on 16 vCPUs (Intel Xeon).", "r²SCAN single point (18 atoms, 432 k-points, spin-polarised): 76 s on 16 vCPUs (AMD EPYC).", "Together these used 99 vCPU-minutes."]}}